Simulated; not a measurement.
{"formula": "Ca3Tl", "space_group": "Fm-3m", "property": "orbital make-up of the electronic states", "method": {"name": "r²SCAN, with Löwdin's projections of the states", "program": "our DFT code", "known_error": "In our tests on 61 crystals, our DFT code and VASP agreed within 0.05 eV on a centre and 1 point on a share nine times in ten, but another choice of orbitals often changes a share by 10 to 60% of itself, and typically moves a centre by 0.1 eV, or by 0.3 for an early metal's d and 0.7 for a metal's p."}, "notes": ["Our DFT code projects the states on free atoms' orbitals, made orthogonal by Löwdin's method, and our own script averages over energy, so counts and shares are approximate.", "A shell's centre is the mean energy of the middle 80% of its filled states, over all its element's atoms, and its marks are the means around their 10% and 90% points. Its count includes its share of the bonds, so a formally empty shell has one too.", "Energies are from the Fermi level, and states are counted down to −17 eV. A shell may have gaps between its marks, so its centre is a mean and needn't be a level. Weight in a distant band can pull a mark far out, and the centre too.", "Densities of states are of both spins, and are converged to about 5%, except beside narrow peaks and in dips. Those at the Fermi level are averaged over about 0.1 eV, so beside a steep edge they take in its tail.", "The rest of the states lies in shells that aren't named, such as most elements' outer s, or in no orbital, as between the atoms. Most metals' empty p shells aren't projected on, so their neighbours' counts and shares take in part of that weight.", "The empty d shell of Ca is projected on for the shares, and not for the counts.", "The d shell of Ca is wide enough to take in part of the neighbours' states, so its weight at the Fermi level can be too high.", "These states are calculated without spin–orbit coupling, which would split Tl 6p.", "The remaining notes are on the crystal's structure and ground state.", "A real form can lie above another if it is made at high pressure or temperature. DFT can also misrank two forms, as r²SCAN puts rutile above anatase, and hcp Co above bcc."], "structure": {"cell": {"a": 8.05}, "sites": [["Ca", "4a", 0, 0, 0], ["Ca", "8c", 0.25, 0.25, 0.25], ["Tl", "4b", 0.5, 0.5, 0.5]], "relaxed_in": "r²SCAN", "starting_structure": "a calculated one from the Materials Project"}, "values": {"filled_shells": {"Tl 6s": {"electrons_per_atom": 1.7, "centre_eV": -6.69, "lower_mark_eV": -7.0, "upper_mark_eV": -4.7}, "Tl 6p": {"electrons_per_atom": 3.9, "centre_eV": -1.54, "lower_mark_eV": -2.9, "upper_mark_eV": -0.8}}, "states_at_the_fermi_level_per_eV_per_atom": 0.79, "mean_states_per_eV_per_atom_in_ranges_from_the_fermi_level": {"−1.5 to 0 eV": 0.64, "−0.3 to 0 eV": 0.56, "0 to 0.3 eV": 0.71, "0 to 1.5 eV": 1.37}, "shares_at_the_fermi_level_percent": {"Ca 3d": 67, "Tl 6p": 9, "the rest": 24}, "states_at_the_fermi_level_per_eV_per_atom_of_its_element": {"Ca 3d": 0.7, "Tl 6s": 0.008, "Tl 6p": 0.29}}, "ground_state": {"method": "r²SCAN", "program": "our DFT code", "energy_above_hull_meV_per_atom": 150, "magnetic_order": "none"}, "notes_on_the_results": {"notes": ["Within 1.5 eV of the Fermi level the density of states, per eV and atom and averaged over about 0.1 eV, is highest (2.22) at +1.05 eV. Within 1.5 eV of the Fermi level it is lowest (0.13) at −0.60 eV.", "The remaining notes are on the crystal's structure and ground state.", "Another structure of this formula, one from OQMD in space group P6_3cm, lies 136 meV per atom below the crystal."]}, "run_times": {"this_property": ["Our DFT code, r²SCAN single point with density of states, 2 runs (4 atoms, 8×8×8 k-mesh, 14×14×14 k-mesh for the density of states): 9 to 17 s each on 4 vCPUs (AMD EPYC).", "Of these, the runs added for the analysis of the shells (methods run: r²SCAN) used 36 vCPU-seconds.", "Of these, the runs added for the analysis of the Fermi level (methods run: r²SCAN) used 68 vCPU-seconds.", "A calculation may also rest on runs that weren't added for it."]}}